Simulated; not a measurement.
{"material": "amorphous Si₅₁B₃₂Ge₁₇ oxide", "family": "silicate glasses and oxynitrides", "design": {"base": "Si", "second": "Ge", "second_percent": 17, "third": "B", "third_percent": 32, "fourth": null, "fourth_percent": 0, "nitrogen": 0}, "nominal_atomic_percent": {"B": 11.27, "Ge": 5.99, "O": 64.79, "Si": 17.96}, "method": "One cell of this glass, which learned potentials quenched from the melt and DFT then relaxed. One cell's values scatter about the glass's. Springs kept the hot anions from pairing. So fast a quench leaves more disorder than a real glass has, and the composition may really crystallise or unmix. VASP then calculated the cells in r²SCAN+rVV10 at one k-point, without spin. A learned potential proposes how the ions follow a strain or a field, and directions in which it slides are pinned. That can leave one cell's modulus a fifth too high. The moduli are Voigt's averages, an upper bound. Neighbours are counted within 1.32 times the cation's usual distance to its three nearest anions, and their means are over the cations. The mean bond length averages each kind of bond's median. The formation energy is from the elements' crystals and molecules, with no correction. The electrons' responses are plain r²SCAN's. The spectrum is of independent electrons on a finer mesh, with the empty bands raised by HSE06's shift. Tauc's line is fitted where α is 30,000 to 100,000 per cm, and no gap is given where it ends well below the cells' lowest transitions. The index is at 633 nm, from ε∞ in a finite field, with that spectrum's dispersion.", "check_against_measurements": {"summary": "Against measurements on dense films and bulk glasses of oxides and oxynitrides, this method's mean error, and its root-mean-square error in a change, were: density 1% low and 5% (45 cases); Young's modulus 18% low and 21% (29 cases); index 1% high and 3% (34 cases); dielectric constant κ 3% low and 37% (76 cases); Tauc gap 13% low and 23% (31 cases, and 1 with no value). Over amorphous materials of all sorts, they were 1% high and 2% for 50 bond lengths, and 1% high and 13% for 53 coordination numbers. No formation energy or thermal conductivity was compared.", "properties": {"density": {"bar": "met", "least_change_taken_as_resolved": "12%"}, "Young's modulus": {"bar": "missed, with an error in a change of 21% (23% among films), against a bar of 11% and 64% for predicting no change", "least_change_taken_as_resolved": "26%"}, "refractive index": {"bar": "missed, with an error in a change of 4.1% among films, against a bar of 3.5% and 19% for predicting no change", "least_change_taken_as_resolved": "7%"}, "dielectric constant κ": {"bar": "missed, with an error in a change of 37% (45% among films), against a bar of 15% and 90% for predicting no change", "least_change_taken_as_resolved": "57%"}, "Tauc gap": {"bar": "missed, with an error in a change of 23%, against a bar of 9% and 39% for predicting no change", "least_change_taken_as_resolved": "26%"}, "mean bond length": {"bar": "missed, with an error in a change of 2.7% among films, against a bar of 2% and 22% for predicting no change", "least_change_taken_as_resolved": "4%"}, "mean coordination number": {"bar": "missed, with an error in a change of 13% (15% among films), against a bar of 10% and 69% for predicting no change", "least_change_taken_as_resolved": "17%"}}}, "atoms_in_the_cell": {"B": 12, "Ge": 6, "O": 66, "Si": 18}, "density_g_per_cm3": 2.338, "youngs_modulus_gpa": 40.417, "mean_coordination": 3.667, "mean_bond_length_angstrom": 1.575, "formation_energy_ev_per_atom": -2.613, "static_dielectric_constant": 3.734, "refractive_index": 1.478, "tauc_gap_ev": 6.723, "bulk_modulus_gpa": 21.775, "shear_modulus_gpa": 16.973, "electronic_dielectric_constant": 2.16, "hse06_gap_between_levels_at_gamma_ev": 6.476, "failures": [], "structure_from_the_learned_potential": {"cubic_cell_side_angstrom": 11.489, "positions_angstrom": {"B": [[7.46, 7.258, 7.785], [4.051, 5.86, 7.414], [0.052, 0.778, 7.46], [7.542, 2.985, 5.31], [1.279, 1.717, 2.524], [9.441, 8.476, 7.131], [7.78, 0.904, 6.268], [2.96, 10.789, 8.801], [1.714, 0.26, 5.735], [10.222, 6.039, 10.582], [2.19, 0.35, 10.956], [3.971, 2.083, 10.997]], "Ge": [[0.785, 6.711, 10.155], [4.785, 1.142, 8.477], [3.023, 6.406, 0.938], [10.135, 7.979, 4.394], [2.604, 8.046, 8.086], [9.274, 11.024, 8.463]], "O": [[5.68, 9.285, 0.915], [8.742, 7.302, 7.279], [6.241, 10.948, 2.904], [10.82, 0.311, 8.515], [5.546, 2.198, 7.349], [9.483, 3.952, 2.42], [6.626, 3.91, 5.736], [4.706, 9.135, 5.594], [9.852, 8.952, 3.004], [6.491, 4.711, 10.777], [4.989, 4.877, 7.605], [8.932, 5.652, 10.655], [3.934, 6.905, 8.282], [4.664, 6.871, 1.17], [10.854, 3.146, 4.597], [2.268, 2.638, 2.7], [8.259, 11.46, 7.118], [2.759, 8.642, 3.94], [7.173, 5.16, 3.111], [7.175, 3.207, 1.407], [6.038, 0.187, 9.21], [1.557, 0.393, 2.528], [1.082, 7.321, 8.558], [0.999, 11.441, 6.883], [9.456, 9.31, 8.221], [6.479, 0.195, 0.301], [8.733, 11.197, 3.639], [6.851, 0.504, 5.315], [7.207, 9.434, 4.925], [10.73, 7.317, 10.862], [0.518, 4.609, 2.656], [8.501, 11.388, 9.982], [2.992, 1.293, 0.091], [6.883, 7.241, 11.269], [11.269, 5.217, 10.15], [10.112, 8.762, 5.969], [1.013, 9.357, 2.132], [11.459, 2.111, 2.304], [10.611, 11.061, 1.656], [2.275, 8.613, 6.493], [1.428, 1.44, 5.093], [7.815, 2.802, 3.995], [1.425, 3.934, 5.954], [6.978, 7.597, 2.378], [8.193, 10.085, 1.335], [6.494, 8.036, 7.184], [2.382, 6.835, 10.861], [3.77, 11.355, 7.825], [2.85, 4.698, 1.218], [8.173, 2.2, 6.253], [7.155, 6.439, 8.823], [0.322, 7.569, 4.109], [2.815, 4.926, 3.882], [2.655, 10.904, 5.243], [7.191, 2.237, 10.44], [2.323, 0.184, 9.613], [4.005, 3.421, 5.664], [11.307, 2.051, 7.005], [8.889, 6.763, 4.213], [3.188, 5.817, 6.34], [4.896, 2.733, 0.272], [6.277, 7.024, 4.808], [2.903, 9.458, 9.061], [1.27, 11.075, 0.109], [4.056, 2.232, 9.628], [1.919, 6.978, 2.128]], "Si": [[1.467, 8.158, 3.106], [2.109, 4.249, 2.589], [7.375, 6.005, 10.363], [9.378, 10.35, 2.398], [3.12, 9.348, 5.34], [2.839, 4.516, 5.432], [0.726, 10.841, 1.618], [6.037, 7.715, 1.062], [7.359, 6.66, 3.642], [10.9, 3.474, 2.993], [7.098, 0.621, 10.353], [7.228, 10.899, 4.198], [5.299, 3.613, 6.615], [6.629, 10.506, 1.381], [6.151, 8.419, 5.64], [7.897, 3.783, 2.715], [0.485, 2.657, 5.658], [6.423, 3.245, 11.466]]}}, "structure_relaxed_by_dft": {"cubic_cell_side_angstrom": 11.474, "positions_angstrom": {"B": [[7.453, 7.244, 7.78], [4.058, 5.864, 7.411], [0.063, 0.78, 7.459], [7.551, 2.983, 5.309], [1.298, 1.709, 2.532], [9.439, 8.462, 7.125], [7.782, 0.897, 6.27], [2.936, 10.778, 8.778], [1.714, 0.259, 5.714], [10.202, 6.02, 10.592], [2.164, 0.364, 10.933], [3.95, 2.091, 10.98]], "Ge": [[0.775, 6.704, 10.14], [4.771, 1.132, 8.457], [3.032, 6.396, 0.917], [10.119, 7.96, 4.391], [2.591, 8.038, 8.075], [9.265, 11.0, 8.466]], "O": [[5.664, 9.282, 0.917], [8.731, 7.292, 7.262], [6.227, 10.94, 2.913], [10.81, 0.305, 8.509], [5.541, 2.192, 7.334], [9.472, 3.948, 2.407], [6.643, 3.913, 5.744], [4.698, 9.126, 5.585], [9.824, 8.933, 3.003], [6.468, 4.715, 10.781], [4.998, 4.88, 7.599], [8.915, 5.628, 10.67], [3.935, 6.912, 8.278], [4.671, 6.853, 1.172], [10.836, 3.152, 4.584], [2.283, 2.639, 2.713], [8.261, 11.428, 7.111], [2.755, 8.603, 3.932], [7.16, 5.151, 3.089], [7.172, 3.179, 1.396], [6.018, 0.172, 9.198], [1.567, 0.381, 2.53], [1.067, 7.304, 8.536], [1.02, 11.435, 6.881], [9.456, 9.288, 8.225], [6.461, 0.214, 0.308], [8.723, 11.186, 3.65], [6.839, 0.504, 5.324], [7.201, 9.414, 4.921], [10.709, 7.31, 10.86], [0.531, 4.602, 2.638], [8.485, 11.374, 9.98], [2.962, 1.311, 0.086], [6.892, 7.245, 11.266], [11.261, 5.2, 10.157], [10.109, 8.758, 5.961], [1.011, 9.339, 2.135], [11.461, 2.107, 2.302], [10.598, 11.053, 1.676], [2.264, 8.61, 6.483], [1.405, 1.436, 5.068], [7.807, 2.795, 3.988], [1.44, 3.928, 5.929], [6.964, 7.603, 2.392], [8.172, 10.084, 1.342], [6.485, 8.028, 7.183], [2.384, 6.828, 10.828], [3.753, 11.335, 7.795], [2.858, 4.685, 1.198], [8.186, 2.191, 6.248], [7.154, 6.431, 8.824], [0.315, 7.534, 4.091], [2.829, 4.945, 3.864], [2.645, 10.886, 5.208], [7.161, 2.238, 10.404], [2.305, 0.196, 9.588], [4.02, 3.438, 5.648], [11.301, 2.056, 7.001], [8.87, 6.745, 4.217], [3.192, 5.824, 6.335], [4.878, 2.741, 0.27], [6.26, 7.003, 4.813], [2.881, 9.448, 9.056], [1.252, 11.066, 0.104], [4.054, 2.231, 9.608], [1.912, 6.959, 2.098]], "Si": [[1.462, 8.128, 3.093], [2.125, 4.249, 2.578], [7.366, 5.998, 10.362], [9.361, 10.337, 2.404], [3.113, 9.332, 5.321], [2.849, 4.529, 5.415], [0.726, 10.822, 1.617], [6.036, 7.714, 1.066], [7.341, 6.647, 3.644], [10.891, 3.471, 2.978], [7.077, 0.619, 10.338], [7.215, 10.885, 4.206], [5.309, 3.615, 6.61], [6.608, 10.507, 1.386], [6.139, 8.405, 5.639], [7.885, 3.771, 2.701], [0.48, 2.662, 5.647], [6.406, 3.241, 11.447]]}}, "run_times": ["melt and quench on the learned potential PET-MAD-S 1.6, 6 runs (97 to 102 atoms): 7,337 to 10,898 s each on 4 vCPUs (AMD EPYC).", "r²SCAN+rVV10 relaxation in VASP, 6 runs (97 to 102 atoms): 442 to 2,514 s each on 16 vCPUs (AMD EPYC, Intel Xeon).", "r²SCAN response to a field in VASP, 4 runs (97 to 102 atoms): 820 to 3,049 s each on 16 vCPUs (AMD EPYC, Intel Xeon).", "r²SCAN response to a field in VASP (again, by damped steps, as the Born charges had missed their sum rule), 2 runs (102 atoms): 1,590 to 2,656 s each on 16 vCPUs (AMD EPYC, Intel Xeon).", "r²SCAN+rVV10 force constants in VASP, 4 runs (97 to 102 atoms): 821 to 1,129 s each on 16 vCPUs (AMD EPYC, Intel Xeon).", "r²SCAN+rVV10 elastic constants in VASP, 6 runs (97 to 102 atoms): 1,428 to 2,174 s each on 16 vCPUs (AMD EPYC, Intel Xeon).", "HSE06 levels in VASP, 4 runs (97 to 102 atoms): 151 to 210 s each on 16 vCPUs (AMD EPYC, Intel Xeon).", "r²SCAN optical spectrum in VASP, 4 runs (97 to 102 atoms): 402 to 660 s each on 16 vCPUs (AMD EPYC, Intel Xeon)."]}